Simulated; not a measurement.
{"formula": "RbFe2PdCl8", "space_group": "C2/m", "property": "effective masses", "method": {"name": "r²SCAN+U+rVV10 without spin–orbit coupling or phonons, as the bare bands' conductivity masses, averaged over each edge's carriers at 300 K", "program": "The DFT code and BoltzTraP2 26.3.1"}, "notes": ["A carrier's mass is the harmonic mean over directions.", "The distance to the next band is the least at one k-point, among the states within 0.1 eV of the edge.", "The moments are held in their order, which a real crystal may have lost at 300 K. Another order, even of nearly the same energy, can halve or double a heavy mass.", "Values are capped at 50 mₑ. A heavier mass is only rough, and the interpolation's noise can make it far too light.", "These masses can depend strongly on the U, and with the same U two codes differed by a quarter in one of our tests. Real carriers in such a crystal may hop as small polarons, which are left out.", "The remaining notes are on the crystal's structure and ground state.", "r²SCAN+U+rVV10 can choose the wrong magnetic order, or give one to a crystal that really has none."], "caution": "Some of these results are doubtful; see the notes after them.", "values": {"electron_mass_mₑ": 7.2, "electron_masses_by_direction_mₑ": {"along b": 2.9, "along a": 13, "normal to the ab plane": "over 50"}, "electron_density_of_states_mass_mₑ": 13, "effective_density_of_conduction_states_at_300_K_per_cm3": 1.2e+21, "distance_to_the_next_conduction_band_of_its_spin_eV": 0.01, "hole_mass_mₑ": 2.4, "hole_masses_by_direction_mₑ": {"along b": 1.1, "along a": 3.2, "normal to the ab plane": "over 50"}, "hole_density_of_states_mass_mₑ": 2.8, "effective_density_of_valence_states_at_300_K_per_cm3": 1.2e+20, "distance_to_the_next_valence_band_of_its_spin_eV": 0.41}, "structure": {"cell": {"a": 12.635, "b": 6.676, "c": 8.298, "beta": 111.76}, "sites": [["Rb", "2a", 0, 0, 0], ["Fe", "4i", 0.1933, 0, 0.6621], ["Pd", "2d", 0, 0.5, 0.5], ["Cl", "4i", 0.1883, 0, 0.3957], ["Cl", "4i", 0.368, 0, 0.8532], ["Cl", "8j", 0.0967, 0.2551, 0.7197]], "relaxed_in": "r²SCAN+U+rVV10 (U = 2.5 eV on Fe)", "starting_structure": "a calculated one from the Alexandria database"}, "ground_state": {"method": "r²SCAN+U+rVV10", "program": "dft", "energy_above_hull_meV_per_atom": 101, "magnetic_order": "antiferromagnetic"}, "notes_on_the_results": {"notes": ["Electrons: 2.94 mₑ along b, 13.4 along a and over 1900 normal to the ab plane, with a harmonic mean of 7.23. Their density-of-states mass, with all bands and valleys, is 13.4 mₑ. At the edge's own wavevector, the next band of its spin lies 0.06 eV higher. Among the states within 0.1 eV of the edge, that vertical distance falls to about 0.01 eV.", "Holes: 1.08 mₑ along b, 3.22 along a and over 100000 normal to the ab plane, with a harmonic mean of 2.43. Their density-of-states mass, with all bands and valleys, is 2.77 mₑ. At the edge's own wavevector, the next band of its spin lies 0.52 eV lower. Among the states within 0.1 eV of the edge, that vertical distance falls to about 0.41 eV.", "The gap of these bands, 0.80 eV, is well under HSE06's, 1.54, but HSE06 can overstate the gaps of such compounds, so either may be the nearer.", "The magnetic cell is twice as large as the crystal's primitive cell. That folds the bands, so the next band can be the same one, brought from another wavevector.", "The remaining notes are on the crystal's structure and ground state.", "The crystal has moments on Pd, which has no U, and in our tests on such compounds the gap in r²SCAN+U+rVV10 was typically a third of HSE06's."], "on_the_method": {"known_error": "We have no test on magnets or on bands as narrow as its electrons', whose masses depend strongly on the functional and the U, and whose real carriers often hop as small polarons."}}, "run_times": {"this_property": ["r²SCAN+U+rVV10 single point with band energies, 6 runs (24 atoms, 72 k-points, spin-polarised): from 24 s (bands at 31 k-points) to 4.8 min (bands at 320 k-points) on 16 vCPUs, summing to 14 min.", "BoltzTraP2, band interpolation and Boltzmann transport (24 atoms, 20 bands, 482 irreducible k-points): 5 s on 4 vCPUs (AMD EPYC).", "Together these used 3.8 vCPU-hours."]}}